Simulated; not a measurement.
{"formula": "Nb3Si", "space_group": "I-4", "property": "vacancy", "of": {"defect": "Nb vacancy", "site": ["Nb", "8g", 0.014, 0.143, 0.2356], "charge": 0}, "method": {"name": "r²SCAN supercell, relaxed in a fixed cell", "program": "dft", "known_error": "In 25 pure metals the vacancy's energy was 0.3 eV from the measured one on average and up to 1.1 eV off; no alloy or metallic compound was checked, and of magnetic compounds only two oxides, whose O vacancies were 0.3 and 0.9 eV too high."}, "notes": ["It is in a supercell of 48 atoms that repeats every 10.3 Å.", "An element's sites are numbered in the order in which the structure lists them."], "caution": "Some of these results are doubtful; see the notes after them.", "values": {"formation_energy_with_its_atom_put_in_its_element_eV": 2.9, "the_same_with_no_atom_moved_eV": 3.17, "element_as": "bcc Nb (space group Im-3m)", "change_of_net_moment_muB": 0.0}, "structure": {"cell": {"a": 10.292, "c": 5.147}, "sites": [["Nb", "8g", 0.014, 0.143, 0.2356], ["Nb", "8g", 0.0822, 0.5968, 0.0124], ["Nb", "8g", 0.1926, 0.7165, 0.4961], ["Si", "8g", 0.0263, 0.2086, 0.7323]], "relaxed_in": "r²SCAN", "starting_structure": "a calculated one from the Materials Project"}, "ground_state": {"method": "r²SCAN", "program": "dft", "energy_above_hull_meV_per_atom": 47, "magnetic_order": "none"}, "notes_on_the_results": {"notes": ["Of the sites that DFT relaxed, the cheapest is Nb1.", "Relaxing moves the nearest atoms: 4 Si by between 0.11 Å inwards and 0.01 Å outwards; 4 Nb by 0.06 Å inwards on average.", "A learned potential (PET-OMat) gave DFT its first guesses, and found no other low minimum by pushing the atoms around this vacancy. Also relaxed: Nb3, 0.21 eV higher (its largest move is Nb's 0.17 Å); Nb2, 0.56 eV higher (its largest move is Nb's 0.29 Å). That comparison is only on the relaxation's coarser k-points.", "The crystal lies above a mixture that has elemental Nb, so Nb's chemical potential in it may be above the element's, which would raise the energy by as much.", "The remaining notes are on the crystal's structure and ground state.", "Another structure of this formula, a measured one (COD 2106741) in space group P4_2/n, lies 36 meV per atom below the crystal."]}, "run_times": {"this_property": ["The learned potential PET-OMat, relaxations of a supercell with a vacancy (47 atoms, 3 defect positions): 27 s on 16 vCPUs (AMD EPYC).", "r²SCAN relaxation in a fixed cell, 3 runs (47 atoms, 3×3×3 k-mesh): from 68 s (5 steps) to 83 s (6 steps) on 16 vCPUs (AMD EPYC), summing to 3.8 min.", "r²SCAN single point, 4 runs: from 64 s (16 atoms, 600 k-points) to 1.7 min (47 atoms, 3×3×3 k-mesh, spin-polarised) on 16 vCPUs, summing to 6.0 min.", "r²SCAN single point (16 atoms, 81 k-points): 15 s on 4 vCPUs (AMD EPYC).", "r²SCAN single point, 7 runs (47 atoms): from 26 s (3×3×3 k-mesh) to 3.0 min (200 k-points) on 16 vCPUs (AMD EPYC), summing to 9.7 min.", "r²SCAN relaxation in a fixed cell (48 atoms, 3×3×3 k-mesh, 5 steps): 44 s on 16 vCPUs (AMD EPYC).", "Together these used 5.5 vCPU-hours.", "Its runs, timed or not, include those on the perfect crystal, but not any shared ones behind its element's energy."]}}